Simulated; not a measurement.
{"formula": "Ba2Au3As", "space_group": "Fmmm", "property": "Bader charges", "method": {"name": "r²SCAN, with Bader's analysis of the density", "program": "our DFT code", "known_error": "In our tests on over 100 crystals, our DFT code's and VASP's mean charges of an element differed by 0.01 e in the median, and by about 0.3 e at most, in perchlorates, where our DFT code's match a calculation with all the electrons."}, "notes": ["A Bader charge is not an oxidation state: in a salt it's usually smaller, and in an alloy it also counts how the atoms share the space.", "Our own script averages the atoms' charges, and gives any maximum of the density on a bond between two like atoms of a non-metal or metalloid to those atoms.", "Electrons between the atoms, as in an electride, count as an atom's unless the density has a maximum there.", "The values leave out spin–orbit coupling."], "values": {"mean_charges_e": {"Ba": 1.39, "Au": -0.68, "As": -0.74}, "mean_basin_volumes_Å3": {"Ba": 26.4, "Au": 29.1, "As": 28.4}}, "structure": {"cell": {"a": 8.751, "b": 9.392, "c": 16.412}, "sites": [["Ba", "8f", 0.25, 0.25, 0.25], ["Ba", "8g", 0.2398, 0, 0], ["Au", "8i", 0, 0, 0.1701], ["Au", "16m", 0, 0.2412, 0.4151], ["As", "8i", 0, 0, 0.3339]], "relaxed_in": "r²SCAN", "starting_structure": "a calculated one from the Alexandria database"}, "ground_state": {"method": "r²SCAN", "program": "our DFT code", "energy_above_hull_meV_per_atom": 38, "magnetic_order": "none"}, "run_times": {"this_property": ["Our DFT code, r²SCAN single point with Bader charges (12 atoms, 252 k-points): 48 s on 4 vCPUs (AMD EPYC)."]}}